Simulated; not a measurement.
{"formula": "PuCl2F2", "space_group": "Cmmm", "property": "electric field gradients and quadrupole couplings", "method": {"name": "r²SCAN+rVV10", "program": "dft", "known_error": "In our tests on 74 crystals, none a known magnet or with a U, 83 quadrupole couplings lay typically 10% from the measured ones, but small ones can be far off, and in four salts with nearly degenerate d orbitals Fe's Mössbauer splittings were mostly 1.6 to 3 times too large."}, "notes": ["The gradients are for atoms at rest. Vzz is the tensor's principal value of largest size. A coupling is the size of eQVzz/h, for the isotope's tabulated quadrupole moment Q (Stone, IAEA, INDC(NDS)-0833, 2021).", "Spin–orbit coupling is left out, which can move the gradients at and beside Pu. In our tests it moved some heavy elements' by next to nothing, and Bi's in Bi₂Se₃ by over half.", "The gradients are those of the magnetic state, whose order, uneven filling of the orbitals or slight distortion can give a site a gradient or an asymmetry that the structure's symmetry forbids. Where it makes a site's atoms differ, the largest is given. An NQR line leaves out the hyperfine field of that order, which would split it.", "The remaining notes are on the crystal's structure and ground state.", "A partly filled 5f shell has several states in r²SCAN, and a calculation can end in one that is up to 0.1 eV per atom above the lowest, with another gap and another ranking of the magnetic orders.", "r²SCAN puts the filled 5f levels of plutonium too high and the empty ones too low, so the real gap may be much wider than r²SCAN's, as it was by 1.5 to 2 eV in our tests of three dioxides.", "With spin–orbit coupling a gap in r²SCAN+rVV10 is usually too narrow, so it needn't be nearer the real one than the gap without.", "r²SCAN+rVV10 can choose the wrong magnetic order, or give one to a crystal that really has none."], "caution": "Some of these results are doubtful; see the notes after them.", "values": {"sites": {"Pu": {"Vzz_1e21_V_per_m2": null}, "Cl": {"Vzz_1e21_V_per_m2": -7.39, "asymmetry": 0.47, "Vzz_axis": "along b", "isotope": "35Cl", "quadrupole_coupling_size_MHz": 14.6, "highest_NQR_line_MHz": 7.56}, "F": {"Vzz_1e21_V_per_m2": 3.86, "asymmetry": 0.6}}}, "structure": {"cell": {"a": 6.686, "b": 7.609, "c": 4.234}, "sites": [["Pu", "2a", 0, 0, 0], ["Cl", "4h", 0.2481, 0, 0.5], ["F", "4i", 0, 0.267, 0]], "relaxed_in": "r²SCAN+rVV10", "starting_structure": "a calculated one from the Alexandria database"}, "ground_state": {"method": "r²SCAN+rVV10", "program": "dft", "energy_above_hull_meV_per_atom": 150, "magnetic_order": "ferromagnetic", "kind_of_order_is_decided_in_this_method": false}, "notes_on_the_results": {"notes": ["In 10²¹ V/m², Vzz comes out as −51.6 (asymmetry 0.85) at Pu. That isn't given as a value, since the f shell may be partly filled, and this calculation can't be relied on for which of its orbitals are filled.", "By Löwdin's projections, Cl's p orbital along the axis of Vzz holds 1.84 electrons, and the two across it 1.71 each on average. These counts move charge from anions to cations, so they compare only between sites with like neighbours, and to about 0.03 electron. In our tests an imbalance of under 0.2 electron followed the gradient poorly.", "Where the asymmetry is near 1, Vzz's sign and axis say little.", "The remaining notes are on the crystal's structure and ground state.", "The crystal's relaxation began in space group C2/m with 5 atoms in the primitive cell, and ended within 0.03 Å of the higher symmetry of space group Cmmm.", "The ground state's moments on plutonium are the spins alone, without the orbital moments that spin–orbit coupling brings. The real moments on plutonium, and their order, may be quite different, or they may vanish.", "The magnetic order is undecided, since the lowest states are too close to rank with confidence.", "The gap depends on the order: in r²SCAN+rVV10 and on the same k-points, another state, with opposed spins and no net moment, has a gap that is 0.06 eV wider."]}, "run_times": {"this_property": ["r²SCAN+rVV10 single point with electric field gradients (5 atoms, 360 k-points, spin-polarised): 82 s on 4 vCPUs (Intel Xeon).", "r²SCAN+rVV10 single point (5 atoms, 360 k-points, spin-polarised): 73 s on 4 vCPUs (Intel Xeon).", "Together these used 10 vCPU-minutes."]}}